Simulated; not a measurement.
{"formula": "ZrS", "space_group": "P4/nmm", "property": "thermal expansion", "method": {"name": "the quasi-harmonic approximation to first order (Grüneisen's relation), by finite displacements in r²SCAN", "program": "The DFT code for the forces and stresses, with our own scripts for the phonons and their sums", "known_error": "In our test of r²SCAN on 24 metals, mostly elements, the mean coefficient near 300 K was typically 10% from the measured one, and nine in ten were within 27%, while along an axis r²SCAN and PBEsol differed by up to 7 × 10⁻⁶/K in seven metals, and by 17 in a layered one."}, "notes": ["The phonons are frozen waves at 8 special wavevectors, in supercells of up to 24 atoms, with the crystal pulled and pushed by up to 0.8%.", "The modes and the stiffness are kept as at 0 K, so above 300 K a real crystal's coefficient usually rises further than these do.", "The full quasi-harmonic approximation, which lets the crystal soften as it swells, is no surer than the first order. Here the full approximation takes each frequency as a straight line in the strain. In our test on seven cubic crystals, a fifth to a third of its rise over the first-order value came from that simplification.", "In our test, a finer set of wavevectors typically moved the Grüneisen parameter of a group of modes by under 0.1, but by up to 0.4, and its mean frequency by up to 6%.", "The listed modes are at the volume of 0 K, and their Grüneisen parameters are for pressure from all sides. A single mode's is less sure than a group's, above all at a low frequency.", "In a metal the axes are much less sure than their mean.", "Left out are defects, melting and other changes of phase, and any anharmonicity beyond the modes' shift with strain.", "A mean coefficient is over the directions, and at one temperature unless a range is named. The bulk moduli are Reuss's bound. Those at 0 and 300 K are the static lattice's at those temperatures' volumes, so they have only the softening that comes from swelling. The modes are grouped by frequency, and their Grüneisen parameters are weighted by heat capacity. Those, the thermal pressures and any compliances are at the volume of 0 K with zero-point motion, and the mean coefficient is the thermal pressure over three times the modulus there.", "Wavevectors q are in the reciprocal axes of the conventional cell."], "caution": "Some of these results are doubtful; see the notes after them.", "structure": {"origin_choice": 2, "cell": {"a": 3.602, "c": 5.552}, "sites": [["Zr", "2c", 0.25, 0.25, 0.1861], ["S", "2c", 0.25, 0.25, 0.7036]], "relaxed_in": "r²SCAN", "starting_structure": "a calculated one from the Materials Project"}, "values": {"mean_linear_expansion_at_300_K_1e-6_per_K": 12.2, "expansion_by_axis_at_300_K_1e-6_per_K": {"a": 17.5, "b": 17.5, "c": 1.6}, "thermal_pressure_by_axis_at_300_K_MPa_per_K": {"a": 6.2, "b": 6.2, "c": 2.6}, "compliances_at_0_K_per_TPa": {"S11 + S12": 3.51, "S13": -1.53, "S33": 7.73}, "mean_linear_expansion_by_temperature_1e-6_per_K": {"100 K": 7.9, "200 K": 11.2, "300 K": 12.2, "400 K": 12.6, "500 K": 12.8, "700 K": 13.1, "1000 K": 13.3, "1300 K": null}, "mean_linear_expansion_from_300_to_1000_K_1e-6_per_K": 13.0, "fully_quasi_harmonic_expansion_at_300_K_1e-6_per_K": 13.7, "electrons_part_of_expansion_1e-6_per_K": 0.1, "mean_gruneisen_parameter_at_300_K": 1.99, "mean_frequency_by_half_of_the_modes_cm-1": {"lower": 116, "upper": 280}, "gruneisen_parameter_by_half_of_the_modes": {"lower": 2.3, "upper": 1.7}, "part_of_mean_expansion_by_half_of_the_modes_1e-6_per_K": {"lower": 7.2, "upper": 4.9}, "thermal_pressure_at_300_K_MPa_per_K": 4.3, "zero_point_swelling_percent_of_volume": 0.49, "volume_at_300_K_Å3_per_atom": 18.24, "density_at_300_K_g_per_cm3": 5.61, "static_bulk_modulus_GPa": 119, "bulk_modulus_at_0_K_GPa": 116, "bulk_modulus_at_300_K_GPa": 113, "heat_capacity_at_constant_pressure_at_300_K_J_per_K_mol_atoms": 23.8, "specific_heat_at_300_K_J_per_g_K": 0.386, "electrons_part_of_heat_capacity_J_per_K_mol_atoms": 0.4, "calculated_wavevectors": [{"at": "q = (1/6, 0, 0)", "percent_of_zone": 11.1, "modes_as_cm-1_and_gruneisen_parameter": [[28, 8.0], [46, 5.7], [71, 2.2], [74, 1.7], [87, 1.4], [190, 0.86], [219, 2.84], [223, 2.59], [278, 1.89], [282, 1.42], [294, 1.46], [296, 1.69]]}, {"at": "q = (1/6, 0, 1/2)", "percent_of_zone": 11.1, "modes_as_cm-1_and_gruneisen_parameter": [[60, 5.8], [64, 5.5], [86, 1.0], [92, 2.0], [106, 5.2], [180, 2.87], [232, 1.82], [256, 1.67], [274, 1.56], [289, 1.63], [299, 1.59], [308, 1.6]]}, {"at": "X", "percent_of_zone": 5.6, "modes_as_cm-1_and_gruneisen_parameter": [[102, 3.0], [102, 3.0], [138, 0.7], [138, 0.7], [144, 1.8], [144, 1.8], [220, 2.49], [220, 2.49], [261, 1.6], [261, 1.6], [321, 1.37], [321, 1.37]]}, {"at": "R", "percent_of_zone": 5.6, "modes_as_cm-1_and_gruneisen_parameter": [[120, 2.3], [120, 2.3], [128, 3.4], [128, 3.4], [143, 1.8], [143, 1.8], [265, 1.53], [265, 1.53], [266, 1.59], [266, 1.59], [316, 1.34], [316, 1.34]]}, {"at": "q = (1/3, 1/6, 0)", "percent_of_zone": 22.2, "modes_as_cm-1_and_gruneisen_parameter": [[74, 2.4], [98, 1.2], [105, 1.2], [129, 2.0], [133, 2.5], [162, 0.5], [216, 2.69], [230, 2.37], [285, 1.48], [288, 1.65], [309, 1.43], [312, 1.52]]}, {"at": "q = (1/3, 1/6, 1/2)", "percent_of_zone": 22.2, "modes_as_cm-1_and_gruneisen_parameter": [[95, 4.3], [99, 2.9], [107, 1.1], [129, 2.6], [138, 1.5], [154, 3.6], [251, 1.6], [272, 1.65], [279, 1.5], [291, 1.53], [301, 1.49], [314, 1.54]]}, {"at": "q = (1/2, 1/3, 0)", "percent_of_zone": 11.1, "modes_as_cm-1_and_gruneisen_parameter": [[109, 1.3], [109, 1.3], [118, 0.7], [118, 0.7], [145, 0.6], [145, 0.6], [235, 2.52], [235, 2.52], [306, 1.43], [306, 1.43], [319, 1.47], [319, 1.47]]}, {"at": "q = (1/2, 1/3, 1/2)", "percent_of_zone": 11.1, "modes_as_cm-1_and_gruneisen_parameter": [[117, 1.0], [117, 1.0], [128, 1.0], [128, 1.0], [155, 2.6], [155, 2.6], [263, 1.69], [263, 1.69], [302, 1.45], [302, 1.45], [324, 1.48], [324, 1.48]]}]}, "measured": ["Measured: volume 19.88 Å³/atom (diffraction)."], "ground_state": {"method": "r²SCAN", "program": "dft", "energy_above_hull_meV_per_atom": 197, "magnetic_order": "none"}, "notes_on_the_results": {"notes": ["The wavevectors were chosen by the learned potentials PET-OMAD and PET-MAD, which give 11.1 and 17.0 × 10⁻⁶/K for the mean coefficient at 300 K, on structures that the potentials relaxed and DFT didn't. In our tests such a set typically missed a denser one's mean coefficient by 1%, and one time in ten by 4%, and an axis by three times as much.", "By 1300 K its length along an axis has changed by over 1.7%, beyond which this first-order theory isn't trusted. At face value, and if the crystal stays solid, its mean coefficient is 13.4 × 10⁻⁶/K at 1300 K, which isn't counted as a result.", "No mode at these wavevectors has a negative Grüneisen parameter.", "In DFT the crystal has no imaginary mode at the wavevectors that were calculated for these numbers, near the volume that zero-point motion gives it. The electrons are smeared by 0.25 eV, which can hide an instability that comes from states near the Fermi level. The crystal is stable throughout the zone in the learned potentials PET-OMAD and PET-MAD, on structures that the potentials relaxed and DFT didn't.", "A separate calculation of its harmonic spectrum, by frozen waves, found no imaginary mode at its own wavevectors.", "The remaining notes are on the crystal's structure and ground state.", "The crystal lies 197 meV per atom above another structure of this formula, one built by analogy with a form of HfS, in space group P-6m2."]}, "run_times": {"this_property": ["The learned potential PET-OMAD, relaxation, and quasi-harmonic phonons in supercells (4-atom unit cell): 55 s on 4 vCPUs (AMD EPYC).", "The learned potential PET-MAD, relaxation, and quasi-harmonic phonons in supercells (4-atom unit cell): 73 s on 4 vCPUs (AMD EPYC).", "The learned potential PET-OMat, relaxation, and quasi-harmonic phonons in supercells (4-atom unit cell): 49 s on 4 vCPUs (AMD EPYC).", "r²SCAN single point, 30 runs: from 15 s (4 atoms, 1,792 k-points) to 35 s (8 atoms, 180 k-points) on 4 vCPUs (Intel Xeon), summing to 12 min.", "r²SCAN single point, 56 runs (24 atoms): from 17 s (60 k-points) to 69 s (75 k-points) on 16 vCPUs, summing to 36 min.", "Together these used 11 vCPU-hours."]}}